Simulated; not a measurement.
{"formula": "Sr2GaRuO6", "space_group": "C2/m", "property": "altermagnetism and spin splitting", "method": {"name": "r²SCAN", "program": "dft", "known_error": "Its classing of a given order agreed with a second analysis for all 137 antiferromagnets in our tests, so it is as sure as the calculated order and structure."}, "notes": ["These values belong to the calculated collinear order, which may well not be the real one, and another order would have others.", "The remaining notes are on the crystal's structure and ground state.", "r²SCAN can choose the wrong magnetic order, or give one to a crystal that really has none."], "caution": "The crystal's structure or ground state is in some doubt; see the notes after the results.", "values": {"is_altermagnet": false, "largest_spin_moment_within_a_sphere_μB": 1.53}, "structure": {"cell": {"a": 9.542, "b": 5.508, "c": 5.549, "beta": 125.51}, "sites": [["Sr", "4i", 0.2501, 0, 0.7487], ["Ga", "2a", 0, 0, 0], ["Ru", "2d", 0, 0.5, 0.5], ["O", "4i", 0.251, 0, 0.2065], ["O", "8j", 0.0231, 0.2513, 0.2749]], "relaxed_in": "r²SCAN", "starting_structure": "a calculated one, made by putting other elements into a structure from the Materials Project or the Crystallography Open Database and relaxing it with the learned potential PET-OMat"}, "ground_state": {"method": "r²SCAN", "program": "dft", "energy_above_hull_meV_per_atom": 0, "magnetic_order": "antiferromagnetic"}, "notes_on_the_results": {"notes": ["In the calculated order, spins are opposed in 3/5 of the Ru–Ru pairs at 5.51 Å and in all at 5.55 Å. The real crystal's pattern can be another.", "It isn't an altermagnet, since a translation takes one spin's atoms to the other's, which makes the two spins' bands the same at every k-point. None of the orders that were searched is one.", "The remaining notes are on the crystal's structure and ground state.", "Without a U, the gap in r²SCAN of a compound with moments on an open d shell can be several times too narrow.", "The ground state leaves out spin–orbit coupling, which is strong on Ru, and can change or remove the moments, and with them the order and any gap."]}}